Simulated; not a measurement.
{"formula": "Ca2LaAu6", "space_group": "P6/mmm", "property": "plasma frequency and Fermi velocity", "method": {"name": "r²SCAN", "program": "The DFT code and BoltzTraP2 26.3.1", "known_error": "In our tests on 28 metals, its plasma frequencies missed the measured ones by 13% in the median and were mostly too high, most of all in the magnets Fe and FeSn, at 1.7 and 2.6 times the measured."}, "notes": ["BoltzTraP2 interpolated the bands from 9792 irreducible k-points. The sums over the Fermi surface are at 300 K, without spin–orbit coupling. The plasma frequency is Drude's, unscreened. All electrons are taken to have one mean free path λ, which isn't calculated. Correlations that make electrons heavier are left out."], "values": {"plasma_frequency_eV": 4.4, "rms_fermi_velocity_1e5_m_per_s": 5.86, "resistivity_times_mean_free_path_1e-16_ohm_m2": 16.4, "lowest_plasma_frequency_eV": 3.93, "highest_plasma_frequency_eV": 4.61, "resistivity_times_mean_free_path_along_best_axis_1e-16_ohm_m2": 14.9, "resistivity_times_mean_free_path_along_worst_axis_1e-16_ohm_m2": 20.4}, "structure": {"cell": {"a": 8.169, "c": 3.631}, "sites": [["Ca", "2c", "1/3", "2/3", 0], ["La", "1a", 0, 0, 0], ["Au", "6k", 0.3348, 0, 0.5]], "relaxed_in": "r²SCAN", "starting_structure": "a calculated one from the Alexandria database"}, "ground_state": {"method": "r²SCAN", "program": "dft", "energy_above_hull_meV_per_atom": 19, "magnetic_order": "none"}, "notes_on_the_results": {"notes": ["The plasma frequency is 4.61 eV in the ab plane and 3.93 along c, with a root mean square of 4.40. On their own k-mesh, these sums have 0.50 states per eV and atom at the Fermi level.", "The resistivity times λ is 14.9 × 10⁻¹⁶ Ω m² in the ab plane and 20.4 along c, with a harmonic mean of 16.4."]}, "run_times": {"this_property": ["r²SCAN single point with band energies (9 atoms, 275 k-points, bands at 49 k-points): 21 s on 4 vCPUs (AMD EPYC).", "r²SCAN single point with band energies, 25 runs (9 atoms, 275 k-points): from 10 s (bands at 247 k-points) to 40 s (bands at 979 k-points) on 16 vCPUs (AMD EPYC), summing to 9.0 min.", "BoltzTraP2, band interpolation and Boltzmann transport, 5 runs (9 atoms): from 7 s (7 bands, 49 irreducible k-points) to 26 s (5 bands, 1,456 irreducible k-points) on 4 vCPUs (AMD EPYC), summing to 63 s.", "BoltzTraP2, band interpolation and Boltzmann transport, 2 runs (9 atoms, 7 bands): 94 s (3,672 irreducible k-points) and 11 min (9,792 irreducible k-points) on 32 vCPUs (AMD EPYC).", "Together these used 9.2 vCPU-hours."]}}